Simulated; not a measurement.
{"formula": "Ca2Pt3Ga", "space_group": "R-3m", "property": "Bader charges", "method": {"name": "r²SCAN, with Bader's analysis of the density", "program": "our DFT code", "known_error": "In our tests on over 100 crystals, our DFT code's and VASP's mean charges of an element differed by 0.01 e in the median, and by about 0.3 e at most, in perchlorates, where our DFT code's match a calculation with all the electrons."}, "notes": ["A Bader charge is not an oxidation state: in a salt it's usually smaller, and in an alloy it also counts how the atoms share the space.", "Our own script averages the atoms' charges, and gives any maximum of the density on a bond between two like atoms of a non-metal or metalloid to those atoms.", "Electrons between the atoms, as in an electride, count as an atom's unless the density has a maximum there.", "The values leave out spin–orbit coupling."], "structure": {"cell": {"a": 5.58, "c": 12.347}, "sites": [["Ca", "6c", 0, 0, 0.375], ["Pt", "9d", 0.5, 0, 0.5], ["Ga", "3a", 0, 0, 0]], "relaxed_in": "r²SCAN", "starting_structure": "a calculated one from the Alexandria database"}, "values": {"mean_charges_e": {"Ca": 1.38, "Pt": -1.05, "Ga": 0.39}, "mean_basin_volumes_Å3": {"Ca": 12.8, "Pt": 23.6, "Ga": 14.5}}, "ground_state": {"method": "r²SCAN", "program": "our DFT code", "energy_above_hull_meV_per_atom": 0, "magnetic_order": "none"}, "run_times": {"this_property": ["Our DFT code, r²SCAN single point with Bader charges (6 atoms, 784 k-points): 17 s on 4 vCPUs (AMD EPYC)."]}}